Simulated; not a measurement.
{"formula": "La2SnS5", "space_group": "Pbam", "property": "point defect", "of": {"defect": "La vacancy"}, "method": {"name": "r²SCAN supercell at one k-point, searched from several starting structures in PBEsol, corrected for its size, and set against HSE06's band edges", "program": "VASP 6.6.1, with our DFT code for the band edges and the permittivity, and pydefect 0.10.1 for the correction", "known_error": "This sort of defect wasn't checked systematically, but donors' levels deeper than 0.1 eV were 0.4 eV from measured ones on average, and anion vacancies' 0.6 eV; formation energies were 0.5 eV off for Schottky and Frenkel pairs, nearly all in halides, and a like calculation of neutral oxygen vacancies was 0.8 eV off."}, "notes": ["Charges from +1 to −3 were calculated, in a supercell of 64 atoms whose images lie 11.3 Å apart. There, at one mean-value k-point, away from Γ, VASP relaxed 42 defect structures with PBEsol, and then, with r²SCAN, the best at each charge that the defect held. A relaxation stops, often at its first step in the second functional, once it is predicted to gain under 4 meV more in the first or 8 meV in the second, and that gain is counted. One that runs out of steps may have up to 50 meV left. The size correction (after Kumagai and Oba) uses a static permittivity of 22 to 27 by axis, from our DFT code's perturbation theory with r²SCAN. That functional gives this crystal a direct gap of only 0.31 eV, so the permittivity is a rough one, from a coarse k-mesh that avoids the points of high symmetry.", "At a charge of −1 or above, the vacancy's holes can bond the anions around it in many ways. So further starting structures brought those anions together, or moved one towards the empty site. The most promising new structures, if any, were also relaxed in r²SCAN, and count where it finds them clearly lower. A still lower one isn't ruled out."], "caution": "Some of these results are doubtful; see the notes after them.", "values": {"host_band_gap_eV": 0.59, "stable_charges": [1, -1], "transition_levels": [{"charges": "+1/-1", "above_valence_band_eV": 0.25, "below_conduction_band_eV": 0.35}], "formation_energy_with_fermi_level_at_valence_band_top_eV": {"+1": 1.24, "-1": 1.73, "-2": 2.92, "-3": 3.2}, "formation_energy_with_fermi_level_in_mid_gap_eV": 1.43, "growth_for_these_energies": {"favours_the_defect": "most", "chemical_potentials_from_elements_at_0_K_eV": {"La": -6.24}, "in_equilibrium_with": ["solid SnS₂ from the Materials Project", "solid LaS₂ from the Materials Project"]}, "opposite_growth": {"chemical_potentials_from_elements_at_0_K_eV": {"La": -5.22}, "in_equilibrium_with": ["solid La₂S₃ from the Materials Project", "solid SnS from the Materials Project"], "adds_to_formation_energy_eV": 1.02}}, "structure": {"cell": {"a": 7.978, "b": 11.352, "c": 4.024}, "sites": [["La", "4g", 0.0742, 0.3312, 0], ["Sn", "2b", 0, 0, 0.5], ["S", "2d", 0, 0.5, 0.5], ["S", "4g", 0.1867, 0.0697, 0], ["S", "4h", 0.1431, 0.7987, 0.5]], "relaxed_in": "r²SCAN", "starting_structure": "a calculated one from the Materials Project"}, "ground_state": {"method": "r²SCAN", "program": "our DFT code", "energy_above_hull_meV_per_atom": 0, "magnetic_order": "none"}, "notes_on_the_results": {"notes": ["Aligned by the mean electrostatic potential, HSE06's valence-band top lies 0.30 eV below r²SCAN's, and its conduction-band bottom 0.08 eV above r²SCAN's, whose gap is 0.21 eV with the supercell's settings. These values leave out spin–orbit coupling, which hardly changes the ground state's gap. Unless it is said below, a deep level stays put while those edges move, so its depth changes by that edge's shift.", "The level (+1/−1) takes more than one electron at once (negative U), and there the charge 0 lies 0.23 eV higher by a hydrogen-like estimate.", "At a charge of −1, its 9 nearest S (at first 2.84 to 3.31 Å away) move by up to 0.2 Å outwards and 0.3 Å inwards, and two S have formed a bond of 2.06 Å. At a charge of +1, one S atom nearby moves 1.2 Å towards the site, and then has 2 S at 2.08 Å.", "At a charge of −3 it or the atoms near it can rearrange, but the best such structure that was found misses being stable by 0.28 eV where it comes nearest: its 9 nearest S (at first 2.84 to 3.31 Å away) move about 0.05 Å outwards.", "At a charge of −2, where it isn't stable, the last carriers may be the band's own, which only so small a cell holds near the defect. The size correction reaches 1.5 eV, so the energy at a charge of −3 is less sure. Only the nearest neighbours are listed, so longer bonds may be left out.", "The remaining notes are on the crystal's structure and ground state.", "In r²SCAN, a gap as narrow as this crystal's is often half the real one, or less."]}, "run_times": {"this_property": ["Our DFT code, r²SCAN single point (16 atoms, 24 k-points): 13 s on 4 vCPUs (AMD EPYC).", "Our DFT code, HSE06 single point with band energies, 2 runs (16 atoms, 48 k-points): 2.0 min (bands at 1 k-point) and 2.6 min (bands at 4 k-points) on 32 vCPUs (AMD EPYC).", "Our DFT code, r²SCAN single point with band energies (16 atoms, 72 k-points, bands at 4 k-points): 24 s on 4 vCPUs (AMD EPYC).", "Our DFT code, r²SCAN DFPT permittivity and Born charges with their ground state (16 atoms, 30 k-points): 2.5 min on 16 vCPUs (AMD EPYC).", "Our DFT code, r²SCAN DFPT Γ-point phonons with their ground state (16 atoms, 30 k-points): 21 min on 16 vCPUs (AMD EPYC).", "pydefect, finite-size charge corrections, 44 runs: 2 to 3 s each on 4 vCPUs (AMD EPYC), summing to 1.8 min.", "Its runs, timed or not, include those on the perfect crystal, and any on an element, but not those behind its hull of competing phases."]}}